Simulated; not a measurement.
{"formula": "SnO", "space_group": "P4/nmm", "property": "relaxed structure and ground state", "method": {"name": "r²SCAN0", "program": "dft", "in_general": "The crystal is relaxed with density functional theory in a plane-wave PAW code, using r²SCAN0, a hybrid of r²SCAN with a quarter of exact exchange, with spin. DFT starts from a learned potential's guess (PET-MAD or PET-OMat) where that lies near the starting structure, and from the starting structure too where the guess goes far. A few collinear magnetic orders are tried wherever a moment survives, and the relaxation keeps the starting symmetry unless such an order lowers it. All this is at 0 K, for perfectly ordered crystals, without zero-point energy, spin–orbit coupling, a Hubbard U or long-range dispersion forces. Here r²SCAN relaxes each crystal first and searches its magnetic orders. r²SCAN0 then relaxes it again on a coarser k-mesh, and its energy is corrected to the usual mesh by the change that r²SCAN shows between the two. In HSE06, where we tested it, that leaves an error of about 2 meV per atom in an insulator, and up to 20 in a metal. Where both functionals give a crystal no moments and a gap of over 0.15 eV, and r²SCAN shows that the coarser mesh displaces its structure, that is corrected in the same way."}, "values": {"volume_Å3_per_atom": 17.71, "density_g_per_cm3": 6.32, "formation_energy_eV_per_atom": -1.292, "band_gap_eV": 1.41, "least_direct_gap_eV": 3.65, "magnetic_order": "none"}, "structure": {"origin_choice": 2, "cell": {"a": 3.771, "c": 4.982}, "sites": [["Sn", "2c", 0.25, 0.25, 0.2287], ["O", "2a", 0.75, 0.25, 0]], "relaxed_in": "r²SCAN0", "starting_structure": "a measured one from the Crystallography Open Database", "before_relaxation": {"space_group": "P4/nmm", "origin_choice": 2, "cell": {"a": 3.799, "c": 4.841}, "sites": [["Sn", "2c", 0.25, 0.25, 0.2369], ["O", "2a", 0.75, 0.25, 0]]}}, "measured": ["Measured at an unlisted temperature: a = 3.799 Å and c = 4.841 Å (Izumi, Journal of Solid State Chemistry, 1981; COD 1100021). The relaxed volume is 1.4% larger. In the measured cell, the relaxed fractional coordinates put every atom within 0.04 Å of its measured place."], "notes_on_the_results": {"notes": ["Relaxed SnO: space group P4/nmm, 4 atoms in the primitive cell, 17.71 Å³ per atom, 6.32 g/cm³", "Neighbours: Sn has 4 O at 2.20 Å [SnO₄, all to one side, with angles of 74 and 118°]. O has 4 Sn at 2.20 Å. The shortest Sn–Sn distance is 3.51 Å.", "The strongest bonds, judged by their lengths, form layers, and the shortest contact between those is Sn–Sn at 3.80 Å.", "Formation energy: −1.292 eV per atom, from grey Sn (space group Fd-3m) and O₂ molecules.", "Magnetism: no moments.", "r²SCAN had relaxed the crystal to 17.90 Å³ per atom.", "Band gap (r²SCAN0): 1.41 eV, indirect, from Γ to M. The least direct gap is 3.65 eV, at a point near k = (0, 0, 0.06). On this structure r²SCAN's gap is 0.38 eV, and its least direct gap is 2.36 eV. Here k is in the reciprocal axes of the conventional cell."]}, "run_times": {"this_calculation": ["r²SCAN single point, 5 runs (4 atoms): from 3 s (108 k-points) to 5 s (150 k-points, spin-polarised, light settings) on 4 vCPUs (AMD EPYC), summing to 20 s.", "r²SCAN relaxation, 2 runs (4 atoms): 5 s (490 k-points, 2 steps) and 8 s (256 k-points, 7 steps) on 4 vCPUs (AMD EPYC).", "r²SCAN0 relaxation (4 atoms, 108 k-points, 5 steps): 8 s on 16 vCPUs (AMD EPYC).", "r²SCAN single point with band energies, 3 runs (4 atoms, 288 k-points): from 3 s (bands at 12 k-points) to 4 s (bands at 160 k-points) on 4 vCPUs (AMD EPYC), summing to 10 s.", "r²SCAN0 single point (4 atoms, 216 k-points): 6 s on 16 vCPUs (AMD EPYC).", "r²SCAN0 single point with band energies (4 atoms, 216 k-points, bands at 1 k-point): 7 s on 16 vCPUs (AMD EPYC).", "Together these used 8.5 vCPU-minutes."]}}